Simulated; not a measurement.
{"material": "amorphous Al₆₄Ti₁₉Si₁₁Zn₆ oxide", "family": "silicate glasses and oxynitrides", "design": {"base": "Al", "second": "Ti", "second_percent": 19, "third": "Zn", "third_percent": 6, "fourth": "Si", "fourth_percent": 11, "nitrogen": 0}, "nominal_atomic_percent": {"Al": 24.43, "O": 61.83, "Si": 4.2, "Ti": 7.25, "Zn": 2.29}, "method": "One cell of this glass, which learned potentials quenched from the melt and DFT then relaxed. One cell's values scatter about the glass's. Springs kept the hot anions from pairing. So fast a quench leaves more disorder than a real glass has, and the composition may really crystallise or unmix. VASP then calculated the cells in r²SCAN+rVV10 at one k-point, without spin. A cell counts as relaxed if no force is over 0.15 eV/Å. A learned potential proposes how the ions follow a strain or a field, and directions in which it slides are pinned. That can leave one cell's modulus a fifth too high. The moduli are Voigt's averages, an upper bound. Neighbours are counted within 1.32 times the cation's usual distance to its three nearest anions, and their means are over the cations. The mean bond length averages each kind of bond's median. The formation energy is from the elements' crystals and molecules, whose runs had their own cutoff and k-meshes, with no correction. The electrons' responses are plain r²SCAN's. The spectrum is of independent electrons on a finer mesh, with the empty bands raised by HSE06's shift. Tauc's line is fitted where α is 30,000 to 200,000 per cm, and no gap is given where it ends well below the cells' lowest transitions. The index is at 633 nm, from ε∞ in a finite field, with that spectrum's dispersion.", "check_against_measurements": {"summary": "Against measurements on dense films and bulk glasses of oxides and oxynitrides, this method's mean error, and its root-mean-square error in a change, were: density 1% low and 5% (45 cases); Young's modulus 18% low and 21% (29 cases); index 1% high and 3% (34 cases); dielectric constant κ 3% low and 37% (76 cases); Tauc gap 13% low and 23% (31 cases, and 1 with no value). Over amorphous materials of all sorts, they were 1% high and 2% for 50 bond lengths, and 1% high and 13% for 53 coordination numbers. No formation energy or thermal conductivity was compared.", "properties": {"density": {"bar": "met", "least_change_taken_as_resolved": "12%"}, "Young's modulus": {"bar": "missed, with an error in a change of 21% (23% among films), against a bar of 11% and 64% for predicting no change", "least_change_taken_as_resolved": "26%"}, "refractive index": {"bar": "missed, with an error in a change of 4.1% among films, against a bar of 3.5% and 19% for predicting no change", "least_change_taken_as_resolved": "7%"}, "dielectric constant κ": {"bar": "missed, with an error in a change of 37% (45% among films), against a bar of 15% and 90% for predicting no change", "least_change_taken_as_resolved": "45%"}, "Tauc gap": {"bar": "missed, with an error in a change of 23%, against a bar of 9% and 39% for predicting no change", "least_change_taken_as_resolved": "26%"}, "mean bond length": {"bar": "missed, with an error in a change of 2.7% among films, against a bar of 2% and 22% for predicting no change", "least_change_taken_as_resolved": "4%"}, "mean coordination number": {"bar": "missed, with an error in a change of 13% (15% among films), against a bar of 10% and 69% for predicting no change", "least_change_taken_as_resolved": "17%"}}}, "atoms_in_the_cell": {"Al": 24, "O": 60, "Si": 4, "Ti": 7, "Zn": 2}, "density_g_per_cm3": 3.441, "youngs_modulus_gpa": 164.573, "mean_coordination": 4.757, "mean_bond_length_angstrom": 1.84, "formation_energy_ev_per_atom": -3.137, "bulk_modulus_gpa": 129.463, "shear_modulus_gpa": 63.88, "failures": [], "structure_from_the_learned_potential": {"cubic_cell_side_angstrom": 10.185, "positions_angstrom": {"Al": [[4.737, 2.004, 3.694], [1.454, 0.21, 8.246], [1.225, 5.609, 6.108], [5.703, 4.727, 6.6], [10.166, 8.421, 10.032], [3.867, 7.366, 6.256], [1.738, 3.127, 7.613], [0.396, 5.408, 9.374], [7.963, 8.089, 5.86], [6.312, 7.429, 7.833], [4.257, 1.714, 6.966], [2.952, 4.596, 0.402], [4.394, 9.515, 8.978], [8.733, 5.301, 6.705], [7.997, 1.802, 0.245], [2.597, 7.353, 8.646], [9.387, 6.645, 3.927], [8.889, 2.48, 7.585], [2.09, 3.548, 4.378], [8.336, 9.854, 8.116], [6.985, 8.922, 0.436], [5.208, 9.675, 5.712], [2.757, 0.184, 4.385], [7.987, 6.49, 1.099]], "O": [[8.065, 6.906, 7.152], [7.12, 8.035, 2.017], [2.328, 6.764, 6.929], [2.624, 9.13, 8.737], [2.661, 2.681, 1.096], [4.232, 0.695, 10.17], [1.429, 0.844, 9.978], [2.412, 5.528, 4.411], [0.54, 9.087, 1.328], [5.163, 8.494, 0.269], [4.727, 5.909, 5.623], [2.656, 1.64, 7.666], [5.012, 0.204, 7.442], [9.296, 2.314, 5.889], [3.801, 3.461, 4.051], [4.226, 1.061, 5.203], [8.447, 9.76, 6.366], [7.09, 3.261, 0.415], [1.933, 4.094, 9.082], [0.687, 3.708, 3.269], [7.584, 7.227, 4.316], [6.359, 5.87, 0.728], [5.107, 2.326, 1.933], [3.676, 8.844, 5.282], [6.032, 5.685, 8.023], [4.464, 7.79, 7.944], [8.059, 1.345, 8.68], [9.686, 8.013, 5.143], [7.175, 4.498, 5.496], [6.16, 9.489, 4.009], [9.219, 0.592, 3.807], [0.952, 7.083, 9.405], [4.533, 3.949, 10.045], [6.013, 4.502, 3.193], [1.78, 3.895, 6.092], [1.564, 1.722, 4.48], [0.151, 5.292, 7.603], [1.417, 9.342, 3.824], [8.69, 5.698, 2.528], [8.465, 3.287, 3.321], [9.795, 5.502, 5.234], [1.071, 4.756, 0.922], [8.52, 7.878, 0.148], [1.118, 10.053, 6.487], [6.95, 8.937, 8.758], [6.191, 8.28, 6.224], [6.455, 2.118, 4.212], [4.949, 3.242, 6.906], [3.327, 6.364, 9.98], [9.97, 9.564, 8.706], [9.564, 2.522, 0.905], [3.838, 5.251, 1.922], [2.861, 8.035, 1.959], [7.431, 0.376, 1.093], [0.295, 2.372, 8.312], [3.562, 0.767, 2.794], [8.116, 3.986, 7.746], [5.017, 7.116, 3.203], [0.584, 7.026, 2.944], [8.988, 5.263, 0.064]], "Si": [[1.336, 8.349, 2.487], [6.392, 7.939, 3.448], [7.065, 3.664, 4.093], [3.827, 1.5, 1.282]], "Ti": [[10.163, 9.731, 5.214], [9.74, 4.287, 1.871], [4.238, 7.155, 1.23], [4.116, 5.37, 3.83], [1.066, 2.456, 0.038], [9.868, 2.252, 4.226], [5.639, 4.124, 1.188]], "Zn": [[7.386, 0.614, 3.085], [7.189, 4.732, 9.254]]}}, "structure_relaxed_by_dft": {"cubic_cell_side_angstrom": 10.179, "positions_angstrom": {"Al": [[4.73, 1.997, 3.7], [1.457, 0.21, 8.234], [1.225, 5.605, 6.108], [5.699, 4.732, 6.598], [10.159, 8.415, 10.018], [3.867, 7.361, 6.25], [1.742, 3.126, 7.614], [0.396, 5.404, 9.38], [7.957, 8.09, 5.852], [6.307, 7.433, 7.825], [4.258, 1.715, 6.965], [2.944, 4.59, 0.407], [4.396, 9.511, 8.967], [8.736, 5.302, 6.715], [7.996, 1.807, 0.241], [2.602, 7.351, 8.641], [9.385, 6.638, 3.93], [8.891, 2.484, 7.577], [2.084, 3.545, 4.376], [8.332, 9.855, 8.108], [6.983, 8.916, 0.43], [5.204, 9.674, 5.703], [2.747, 0.184, 4.395], [7.978, 6.486, 1.099]], "O": [[8.059, 6.906, 7.146], [7.116, 8.028, 2.008], [2.332, 6.752, 6.929], [2.624, 9.128, 8.734], [2.656, 2.674, 1.103], [4.233, 0.692, 10.159], [1.426, 0.827, 9.975], [2.416, 5.529, 4.417], [0.536, 9.082, 1.323], [5.162, 8.485, 0.265], [4.731, 5.91, 5.615], [2.658, 1.637, 7.668], [5.013, 0.205, 7.435], [9.283, 2.313, 5.878], [3.793, 3.458, 4.04], [4.219, 1.062, 5.207], [8.44, 9.761, 6.357], [7.088, 3.266, 0.436], [1.933, 4.083, 9.088], [0.688, 3.708, 3.263], [7.579, 7.223, 4.311], [6.345, 5.866, 0.734], [5.104, 2.322, 1.94], [3.667, 8.838, 5.28], [6.016, 5.693, 8.02], [4.461, 7.789, 7.938], [8.062, 1.35, 8.675], [9.677, 8.009, 5.138], [7.174, 4.498, 5.503], [6.15, 9.486, 4.002], [9.221, 0.596, 3.797], [0.957, 7.08, 9.405], [4.53, 3.938, 10.04], [6.006, 4.506, 3.202], [1.772, 3.887, 6.09], [1.562, 1.721, 4.469], [0.157, 5.285, 7.609], [1.417, 9.334, 3.82], [8.685, 5.702, 2.53], [8.455, 3.293, 3.316], [9.788, 5.497, 5.236], [1.076, 4.765, 0.928], [8.519, 7.869, 0.142], [1.133, 10.056, 6.472], [6.947, 8.936, 8.75], [6.185, 8.279, 6.215], [6.448, 2.115, 4.217], [4.936, 3.247, 6.882], [3.335, 6.352, 9.968], [9.968, 9.558, 8.69], [9.559, 2.519, 0.895], [3.842, 5.24, 1.917], [2.864, 8.03, 1.949], [7.427, 0.378, 1.086], [0.301, 2.359, 8.302], [3.563, 0.757, 2.799], [8.114, 3.988, 7.752], [5.016, 7.101, 3.193], [0.587, 7.022, 2.944], [8.982, 5.252, 0.075]], "Si": [[1.339, 8.345, 2.482], [6.387, 7.934, 3.442], [7.059, 3.661, 4.101], [3.825, 1.489, 1.285]], "Ti": [[10.155, 9.726, 5.21], [9.728, 4.289, 1.865], [4.241, 7.143, 1.219], [4.117, 5.367, 3.83], [1.071, 2.439, 0.037], [9.863, 2.256, 4.215], [5.626, 4.118, 1.199]], "Zn": [[7.379, 0.613, 3.076], [7.163, 4.73, 9.252]]}}, "run_times": ["melt and quench on the learned potential PET-MAD-S 1.6 (with VASP's single points, to correct its pressure), 6 runs (97 to 100 atoms): 6,785 to 7,317 s each on 4 vCPUs (AMD EPYC, Intel Xeon).", "r²SCAN+rVV10 relaxation in VASP, 6 runs (97 to 100 atoms): 503 to 920 s each on 16 vCPUs (AMD EPYC, Intel Xeon).", "r²SCAN response to a field in VASP, 4 runs (97 to 100 atoms): 814 to 1,501 s each on 16 vCPUs (AMD EPYC, Intel Xeon).", "r²SCAN+rVV10 force constants in VASP, 4 runs (97 to 100 atoms): 761 to 1,165 s each on 16 vCPUs (AMD EPYC, Intel Xeon).", "r²SCAN+rVV10 elastic constants in VASP, 6 runs (97 to 100 atoms): 1,253 to 1,885 s each on 16 vCPUs (AMD EPYC, Intel Xeon).", "HSE06 levels in VASP, 4 runs (97 to 100 atoms): 130 to 229 s each on 16 vCPUs (AMD EPYC, Intel Xeon).", "r²SCAN optical spectrum in VASP, 4 runs (97 to 100 atoms): 335 to 589 s each on 16 vCPUs (AMD EPYC, Intel Xeon)."]}